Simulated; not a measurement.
{"formula": "Nd2CuO4", "space_group": "I4/mmm", "property": "the optical frequencies, with the atoms that move in each", "method": {"name": "lattice dynamics at Γ, starting from the crystal as relaxed in LAK", "program": "VASP 6.6.1", "run_in": "LAK", "as_run": ["VASP calculated the vibrations at Γ from displacements in LAK, for the relaxed crystal, in its magnetic order and averaged over that order's domains."], "in_general": "The harmonic frequencies at the zone centre of the primitive cell are calculated in the ground state's own method and magnetic order, for a metal or an insulator. They leave out the longitudinal shift, anharmonicity and the rest of the zone, so they can't show that a crystal is stable. Against 15 or more crystals' measurements, r²SCAN's and HSE06's highest frequency was typically 2 or 3% off, more if soft. Our DFT code gives the force constants, or VASP the forces on displaced atoms, from which our own scripts take them. The scripts impose the crystal's symmetry and the acoustic sum rule, and find the modes.", "caveats": ["Our PAW files hold the 4f electrons of Nd in the core, as those of a trivalent ion, so its 4f moments and levels are left out unless a method treats that shell by name."]}, "notes": ["VASP calculated the vibrations at Γ from displacements in LAK, for the relaxed crystal, in its magnetic order and averaged over that order's domains."], "structure": {"cell": {"a": 3.992, "c": 12.387}, "sites": [["Nd", "4e", 0, 0, 0.3504], ["Cu", "2a", 0, 0, 0], ["O", "4c", 0, 0.5, 0], ["O", "4d", 0, 0.5, 0.25]], "relaxed_in": "LAK", "starting_structure": "a measured one from the Crystallography Open Database"}, "values": {"lowest_optical_vibration_at_Γ_in_cm⁻¹": 118, "highest_vibration_at_Γ_without_the_longitudinal_shift_in_cm⁻¹": 502}, "notes_on_the_results": {"notes": ["Optical vibrations at Γ in cm⁻¹, each with the element that has the largest share of its kinetic energy: 118 (×2, 51% Cu), 119 (×2, 100% Nd), 135 (74% Cu), 226 (100% Nd), 257 (83% O), 261 (100% O), 277 (×2, 80% O), 327 (100% O), 338 (×2, 87% O), 485 (×2, 90% O), 492 (×2, 100% O), 502 (97% O). In a polar crystal these are the transverse frequencies.", "Each element's frequency in cm⁻¹, if one of its atoms moved in every primitive cell, all in step, with the other atoms held, as a root mean square over sites and directions: Nd 142, Cu 202 and O 378. That leaves out the forces between an atom and its own copies, the nearest 4.0 Å away, so an atom that moved alone could be far faster. The root mean square of all the frequencies at Γ, with the three acoustic ones as zero, is 305 cm⁻¹."]}, "run_times": {"this_calculation": ["VASP, LAK forces in one displaced cell for Γ phonons, 16 runs (14 atoms, 120 k-points, spin-polarised): 6.1 to 11 min each on 16 vCPUs, summing to 2.2 h."]}}